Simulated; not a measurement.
{"property": "adsorption energy", "adsorbate": "SiH4", "adsorbate_name": "silane", "adsorbate_formula": "H4Si", "surface": "bare bixbyite Y₂O₃(111)", "series": ["Adsorption of the hydrides of Si, P, S and Cl on bare bixbyite Y₂O₃(111), changing the element", "Adsorption of the chlorosilanes on bare bixbyite Y₂O₃(111), changing the number of Cl", "Adsorption of the methylsilanes on bare bixbyite Y₂O₃(111), changing the number of methyl groups", "Adsorption of the dimethylaminosilanes on bare bixbyite Y₂O₃(111), changing the number of amino groups", "Adsorption of the compounds SiX4 on bare bixbyite Y₂O₃(111), changing the ligands", "Adsorption of the compounds MH4 on bare bixbyite Y₂O₃(111), changing the central atom M", "Adsorption of SiH4 on bare oxides, changing the oxide", "Adsorption of SiH4 on bixbyite Y₂O₃(111), changing how the surface is ended"], "definition": "The energy of the slab with one adsorbate, less those of the relaxed clean slab and the free adsorbate, so that a negative one means binding. It has no zero-point, thermal or spin–orbit term.", "method": "Plane-wave PAW DFT, with a dipole correction and Gaussian smearing of 0.01 eV, extrapolated to none. r²SCAN+rVV10 relaxed the slabs at a cutoff of 570 eV with the Γ point. rev-vdW-DF2, RPBE-D3, HSE06-D3 and ωB97M-V are self-consistent single points on those structures, at 510 eV (570 for ωB97M-V). D3 is the dftd3 library's, with zero damping for RPBE and Becke–Johnson damping for HSE06. The free adsorbate is in a box, at Γ. The DFT code's cutoffs are the middle of a smooth edge, and its single points have its search for lower electronic states. The slab's runs have no spin, and that with the adsorbate was tested for a magnetic state.", "slab": "The slab was cut from the bulk crystal, with 3 trilayers, of which the lowest is held. Its back is bare and relaxed. Its cell has 72 O and 48 Y, and one adsorbate on one side, which is 0.52 per nm².", "search": "The learned potential PET-MAD with D3 proposed poses from 80 starts and 48 further moves. DFT took a few steps in 10 trials, and went on to relax 5. The search was for the whole molecule, and didn't look for its reactions, whose products may lie much lower. Starts were put in contact, so a barrier may lie between the gas and a structure here.", "known_errors": "Against 25 measured energies of small molecules on bare MgO, TiO₂ and ZnO, r²SCAN+rVV10 passed our check. It missed them by 0.12 eV on average (20% of their mean), always binding too strongly, and changes between like cases by 0.08 eV (23%). The other methods' errors in the energies were 9% in rev-vdW-DF2, 17% in RPBE-D3, 24% in HSE06-D3 and 19% in ωB97M-V. None of those adsorbates had Si, so this case counts as unchecked. In 76 adsorptions of molecules on silicon and, less often, its oxide and nitride, mostly weak ones, the mean differences from our values corrected to CCSD(T) were 8% (0.05 eV) for r²SCAN+rVV10, 10% for rev-vdW-DF2, 12% for ωB97M-V, 15% for RPBE-D3 and 17% for HSE06-D3. In 70 random cases, two searches that were at least as thorough as this one differed by over 0.05 eV in five (by up to 1.2 eV, or about 50%), and in a sixth only one of them found a minimum with the molecule whole. So a lower structure is missed in a few per cent or more. In 25 cases, 1.3 to 2 times the area moved the energy by 0.02 eV on average (1%), and 0.19 at most. In 27 cases on nine crystalline faces, a slab half as thick again moved it by 0.01 eV on average (1%) and 0.08 at most, but on rutile TiO₂(110) the thickness moved it by up to 0.3 eV (12%).", "adsorption_energy_eV": {"r²SCAN+rVV10": -0.82, "rev-vdW-DF2": -0.61, "RPBE-D3": -0.49, "HSE06-D3": -0.98, "ωB97M-V": -0.81}, "agreement": "The 5 functionals agree on the sign. They span 0.49 eV, or 60% of r²SCAN+rVV10's value.", "log10_of_the_desorption_rate_per_s": {"about": "Only an estimate, which takes the binding energy for the barrier. Its prefactor of 1e15 per second is assumed, and could be off by two or three powers of ten. Each 0.1 eV of error in the energy is about another, and r²SCAN+rVV10 mostly binds too strongly, so the true rate is probably higher, and may lie outside the range. A reaction may come first.", "150 °C": {"r²SCAN+rVV10": 5, "range_over_the_functionals": [3, 9]}, "300 °C": {"r²SCAN+rVV10": 8, "range_over_the_functionals": [6, 11]}}, "in_r²SCAN+rVV10": {"geometry": {"about": "A bond here is a distance within 0.4 Å of the sum of two covalent radii, or 0.3 Å with H.", "binding": "Its Si is bonded to 1 O of the surface; 2 of its H are each bonded to 1 Y of the surface.", "bonds_to_the_surface": {"adsorbate Si (which had bonds to 4 H) to surface O (which had bonds to 3 Y)": {"ang": [1.8], "bond_index_ICOBI": [0.47]}, "adsorbate H (which had bonds to 1 Si) to surface Y (which had bonds to 5 O)": {"ang": [2.3, 2.31], "bond_index_ICOBI": [0.15, 0.15]}}, "height_of_its_lowest_Si_over_the_outermost_O_ang": 1.43, "its_most_changed_bonds_free_and_adsorbed_ang": {"Si–H": [[1.481, 1.583], [1.481, 1.572], [1.481, 1.524], [1.481, 1.491]]}, "largest_move_in_the_slab_but_for_H_ang": {"O": 0.18}, "shortest_distance_to_its_periodic_images_ang": 12.19}, "parts_of_the_energy_eV": {"straining_the_slab": 0.31, "straining_the_adsorbate": 1.04, "joining_the_two_in_those_shapes": -2.17}, "rVV10's_term_within_the_whole_eV": -0.18, "bader_charges_e": {"net_on_the_adsorbate's_atoms": 0.02, "at_its_closest_bonds_before_and_after": {"adsorbate Si (which had bonds to 4 H)": [2.77, 2.91], "surface O (which had bonds to 3 Y)": [-1.46, -1.58], "adsorbate H (which had bonds to 1 Si)": [-0.69, -0.74], "surface Y (which had bonds to 5 O)": [2.17, 2.17]}}, "dipole_of_the_free_adsorbate_debye": 0.0, "shift_of_the_vacuum_level_on_adsorption_eV": 0.5, "vibrations": {"about": "Harmonic and unscaled. The slab is fixed but for atoms bonded to the adsorbate (unless 6.5 or more times as heavy as their partner), so some modes are partly the slab's. The zero-point change is with all of it fixed. The adsorbed list has only modes with over 12% of their kinetic energy on the adsorbate, so it may lack the Si–O stretching against the surface, in which mostly the slab's lighter atom moves. Modes against the surface are rough, and those under 100 cm⁻¹ aren't listed.", "free_per_cm": [2243, 2243, 2242, 2233, 977, 977, 908, 907, 907], "adsorbed_per_cm": [2158, 1986, 1742, 1686, 1308, 1263, 1079, 843, 830, 644, 523, 413, 377, 304, 253, 216, 156], "change_of_zero_point_energy_on_adsorption_eV": 0.06}, "other_relaxed_structures": [{"binding": "1 of its H is bonded to 1 Y of the surface; its Si is bonded to 1 O of the surface.", "closest_bonds": ["adsorbate H (which had bonds to 1 Si) to surface Y (which had bonds to 5 O), 2.25 Å", "adsorbate Si (which had bonds to 4 H) to surface O (which had bonds to 3 Y), 1.81 Å"], "energy_from_the_same_zero_eV": -0.7}], "structure": {"about": "In Å, from the slab's nearest atom, with z along the outward normal.", "cell_ang": [[14.966, 0.0, 0.0], [-7.483, 12.961, 0.0], [0.0, 0.0, 25.0]], "adsorbate": ["Si 0.14 0.56 1.71", "H 1.60 1.06 1.34", "H -1.18 1.38 1.49", "H 0.31 1.32 3.02", "H 0.04 -0.81 2.28"], "nearest_atoms_of_the_slab": ["O 0.00 0.00 0.00", "Y 1.76 1.14 -0.96", "Y -1.79 1.22 -0.73", "O 0.07 2.64 -1.11", "O -3.57 0.01 -0.21", "Y 0.41 -2.13 -0.77", "O 3.71 2.14 -1.13", "O -1.56 -2.84 -0.06", "O 2.34 -0.92 -1.50", "O 2.04 -3.12 0.27", "O -3.36 2.64 -1.36"]}}, "orbital_levels_from_the_vacuum_eV": {"about": "A thin slab's edges differ from a thick crystal's, and may be those of either face. An empty level within 1.2 eV of the vacuum is left out.", "r²SCAN+rVV10": {"clean_slab_over_the_whole_zone": {"highest_filled": -5.7, "lowest_empty": -2.19}, "free_adsorbate": {"highest_filled": -8.83}, "with_the_adsorbate_on_the_mesh": {"highest_filled": -5.97, "lowest_empty": -2.63, "shares_of_those_on_the_adsorbate": [0.78, 0.01]}}, "HSE06": {"clean_slab_over_the_whole_zone": {"highest_filled": -6.37, "lowest_empty": -1.99}, "free_adsorbate": {"highest_filled": -9.45}, "with_the_adsorbate_on_the_mesh": {"highest_filled": -6.49, "lowest_empty": -2.44, "shares_of_those_on_the_adsorbate": [0.8, 0.01]}}}, "runs_below": "They are those on the slab with its adsorbate, and any that ran out of memory. The references' had like inputs, and are left out with their warnings. The first steps were stopped after six on purpose, which the DFT code can call a failure.", "run_times": ["search for poses with the learned potential PET-MAD-S 1.6.0 and D3 (125 atoms): 1,306 s on 16 vCPUs (AMD EPYC).", "r²SCAN+rVV10 first steps from several poses in the DFT code, 3 runs (125 atoms): 207 to 652 s each on 8 vCPUs (AMD EPYC).", "r²SCAN+rVV10 relaxation, 2 runs (125 atoms): 125 to 208 s each on 8 vCPUs (AMD EPYC).", "r²SCAN+rVV10 forces at displaced structures, for vibrations, in the DFT code (125 atoms): 1,658 s on 8 vCPUs (AMD EPYC).", "run in the DFT code that needed more memory, 3 runs: 191 to 244 s each on 8 vCPUs (AMD EPYC, Intel Xeon).", "r²SCAN+rVV10 single point, 3 runs (125 atoms): 156 to 201 s each on 16 vCPUs (AMD EPYC).", "rev-vdW-DF2 and RPBE single points (125 atoms): 68 s on 8 vCPUs (AMD EPYC).", "HSE06 single point (125 atoms): 21 s on one H200.", "ωB97M-V single point (125 atoms): 41 s on one H200."]}